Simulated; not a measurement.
{"material": "amorphous P₀.₉Hf₀.₁O₂.₄₅ on Ge", "family": "amorphous insulators on silicon, germanium and other cubic channels", "design": {"channel": "Ge", "host": "P", "guest": "Hf", "share": 0.1, "nitrogen": 0}, "what": "one cell of amorphous P₀.₉Hf₀.₁O₂.₄₅", "formula": "Hf3O76P28", "method": "Quenched from the melt with the learned potential PET-MAD, which also gave the vibrations, and relaxed with its cell in r²SCAN (our DFT code). The gap with vibrations is from one snapshot, so its difference from the gap at rest is noisy. A gap is at Γ. It passes over one filled level for every 20 anions, and up to as many empty ones that are spread over fewer than ten atoms. The optical permittivity is from r²SCAN in VASP.", "check_against_measurements": {"summary": "This method failed its check, against internal photoemission from one group on 12 channels and photoemission from seven groups on silicon. Between channels, a change in the insulator's conduction edge over the channel's valence edge was 0.68 eV off (root mean square), where 0.5 was allowed and predicting no change gives 0.70. A change of insulator was 0.69 eV off for electrons, against 0.64, and 0.87 for holes, against 0.92. Without silica, both were about twice as far off as predicting no change. Against internal photoemission, the conduction edges of insulators other than silica lay 0.5 eV too low on silicon, on average, and 0.5 eV too high on germanium. Barriers for holes were 0.7 eV too high on average, and Al₂O₃'s and HfO₂'s on silicon 0.9 to 2.3 eV too high. Nine of the alloy channels weren't compared, SiGe among them. The channel's gap, which the barrier for electrons subtracts, is unchecked, as are the density, the permittivity and the bonds.", "properties": {}}, "caveats": ["By our own rule, a cell is partly crystallised if its cations' strongest Bragg peak is over half a perfect crystal's. Glassy ones have 0.15 to 0.4 of it, and some lie between.", "The hybrid's gaps of these glasses can miss those of real films by about 2 eV either way. Silica's is 9.9 eV against a measured 8.9 (Afanas'ev and Stesmans, 2000)."], "quench_ps": 14.1, "partly_crystallised": false, "density_g_cm3": 2.314, "optical_permittivity_zz": 2.125, "gap_ev": {"r2scan": 4.927, "hse06": 6.1, "dielectric_dependent_pbe0": 9.266, "dielectric_dependent_pbe0_with_vibrations": 9.679}, "cations": {"Hf": {"anions_around": 6.333, "median_bond_angstrom": 2.088}, "P": {"anions_around": 4.0, "median_bond_angstrom": 1.563}}, "largest_force_left_ev_angstrom": 0.353, "structure_from_learned_potential": {"lattice_angstrom": [[12.789, 0.0, 0.0], [0.0, 12.789, 0.0], [0.0, 0.0, 12.789]], "sites_fractional": [["P", 0.3194, 0.1981, 0.647], ["O", 0.5358, 0.0381, 0.3739], ["O", 0.8352, 0.6593, 0.5353], ["P", 0.0161, 0.7701, 0.0901], ["O", 0.7168, 0.0389, 0.8703], ["O", 0.2432, 0.4545, 0.6636], ["O", 0.6629, 0.7634, 0.6204], ["O", 0.8106, 0.8915, 0.8602], ["O", 0.5175, 0.8716, 0.692], ["O", 0.446, 0.4881, 0.6276], ["O", 0.1981, 0.2264, 0.6072], ["O", 0.212, 0.0471, 0.4241], ["O", 0.8497, 0.0103, 0.0274], ["O", 0.6818, 0.5894, 0.7136], ["P", 0.9722, 0.1244, 0.4594], ["Hf", 0.2788, 0.9727, 0.5487], ["O", 0.978, 0.8054, 0.9892], ["O", 0.1687, 0.3333, 0.7937], ["P", 0.5132, 0.9387, 0.4221], ["P", 0.9057, 0.6559, 0.6308], ["O", 0.1444, 0.6713, 0.4412], ["P", 0.6743, 0.8292, 0.1184], ["P", 0.4866, 0.7938, 0.2467], ["O", 0.7411, 0.4777, 0.457], ["O", 0.5894, 0.7789, 0.8544], ["O", 0.6721, 0.6157, 0.3568], ["O", 0.7051, 0.7233, 0.095], ["P", 0.2308, 0.4405, 0.7904], ["O", 0.7895, 0.5716, 0.8795], ["O", 0.543, 0.4581, 0.403], ["O", 0.3815, 0.8463, 0.2388], ["O", 0.6784, 0.9083, 0.0188], ["P", 0.5037, 0.7785, 0.7803], ["P", 0.1545, 0.0902, 0.3301], ["O", 0.5911, 0.602, 0.5363], ["O", 0.4989, 0.682, 0.237], ["O", 0.4009, 0.2236, 0.2076], ["O", 0.8659, 0.1553, 0.4407], ["O", 0.8823, 0.9277, 0.3376], ["P", 0.2755, 0.8334, 0.7763], ["P", 0.0938, 0.5631, 0.3928], ["O", 0.3163, 0.1709, 0.7574], ["Hf", 0.2359, 0.8995, 0.1816], ["P", 0.6217, 0.8769, 0.6289], ["P", 0.0922, 0.2545, 0.8496], ["O", 0.6979, 0.9414, 0.6943], ["O", 0.7553, 0.886, 0.2001], ["P", 0.8537, 0.8385, 0.2555], ["O", 0.1646, 0.4769, 0.4116], ["O", 0.218, 0.1816, 0.2818], ["P", 0.7834, 0.9828, 0.7783], ["P", 0.611, 0.6492, 0.6389], ["P", 0.7994, 0.5999, 0.7713], ["O", 0.188, 0.8449, 0.5158], ["P", 0.2649, 0.9594, 0.9774], ["O", 0.9969, 0.0027, 0.4736], ["O", 0.8649, 0.0387, 0.7238], ["O", 0.3916, 0.7902, 0.8192], ["O", 0.8938, 0.5465, 0.2481], ["O", 0.2391, 0.18, 0.0934], ["O", 0.8752, 0.5428, 0.6906], ["O", 0.3532, 0.4069, 0.7918], ["O", 0.1273, 0.7898, 0.1268], ["O", 0.3193, 0.0381, 0.2], ["O", 0.837, 0.711, 0.7281], ["O", 0.1881, 0.8212, 0.3217], ["O", 0.0695, 0.1758, 0.7512], ["O", 0.0547, 0.1537, 0.3726], ["O", 0.0165, 0.817, 0.4243], ["P", 0.7719, 0.9634, 0.9605], ["O", 0.5655, 0.8589, 0.165], ["O", 0.8544, 0.8758, 0.53], ["O", 0.2431, 0.914, 0.8652], ["O", 0.3099, 0.904, 0.6867], ["O", 0.5376, 0.8359, 0.3588], ["O", 0.4118, 0.9183, 0.4819], ["O", 0.9476, 0.8356, 0.183], ["O", 0.1492, 0.0383, 0.6344], ["O", 0.3341, 0.8873, 0.0399], ["O", 0.1689, 0.9768, 0.0427], ["O", 0.1926, 0.5225, 0.8571], ["O", 0.9827, 0.5598, 0.4361], ["O", 0.1616, 0.1832, 0.9208], ["O", 0.2051, 0.7467, 0.7615], ["O", 0.3436, 0.2702, 0.9484], ["P", 0.1115, 0.148, 0.6417], ["P", 0.9307, 0.9011, 0.4503], ["O", 0.0148, 0.6856, 0.6279], ["O", 0.9965, 0.2945, 0.8926], ["O", 0.5076, 0.6799, 0.7002], ["O", 0.8322, 0.742, 0.3156], ["P", 0.3653, 0.4199, 0.6666], ["O", 0.0802, 0.601, 0.2738], ["P", 0.2751, 0.1855, 0.9764], ["P", 0.6339, 0.5221, 0.4212], ["O", 0.9849, 0.6539, 0.1145], ["Hf", 0.8319, 0.5919, 0.3861], ["O", 0.6046, 0.9239, 0.5227], ["O", 0.0183, 0.1717, 0.5658], ["O", 0.3562, 0.1154, 0.571], ["O", 0.1221, 0.0072, 0.2542], ["P", 0.9984, 0.553, 0.1885], ["O", 0.3736, 0.3058, 0.6172], ["O", 0.3176, 0.0693, 0.9515], ["P", 0.1407, 0.7899, 0.423], ["P", 0.3108, 0.1571, 0.1959], ["O", 0.0368, 0.462, 0.1336]]}, "structure_after_r2scan": {"lattice_angstrom": [[12.129, 0.594, 0.182], [0.594, 12.265, 0.206], [0.182, 0.206, 12.671]], "sites_fractional": [["P", 0.2988, 0.2244, 0.6176], ["O", 0.5763, 0.0223, 0.365], ["O", 0.8601, 0.6302, 0.5521], ["P", 0.0215, 0.7632, 0.1026], ["O", 0.6912, 0.027, 0.859], ["O", 0.2002, 0.4921, 0.6373], ["O", 0.6714, 0.7169, 0.6234], ["O", 0.84, 0.9044, 0.8498], ["O", 0.5109, 0.8358, 0.6875], ["O", 0.4031, 0.5296, 0.5703], ["O", 0.1651, 0.2531, 0.5863], ["O", 0.1822, 0.0567, 0.4143], ["O", 0.8315, 0.0395, 0.0129], ["O", 0.7222, 0.5836, 0.7768], ["P", 0.9273, 0.1327, 0.4654], ["Hf", 0.2731, 0.9854, 0.5361], ["O", 0.9476, 0.8147, 0.0234], ["O", 0.1424, 0.3655, 0.7749], ["P", 0.5322, 0.9275, 0.4139], ["P", 0.9386, 0.6445, 0.6405], ["O", 0.1767, 0.6619, 0.4321], ["P", 0.6957, 0.8122, 0.1148], ["P", 0.4965, 0.7831, 0.2403], ["O", 0.8055, 0.4262, 0.4723], ["O", 0.5646, 0.7733, 0.8764], ["O", 0.6804, 0.5734, 0.4129], ["O", 0.7369, 0.6984, 0.109], ["P", 0.2058, 0.473, 0.7656], ["O", 0.8654, 0.5948, 0.9167], ["O", 0.5977, 0.3841, 0.4653], ["O", 0.3851, 0.8488, 0.2334], ["O", 0.7014, 0.8858, 0.0092], ["P", 0.4929, 0.7551, 0.7911], ["P", 0.1162, 0.104, 0.3212], ["O", 0.6485, 0.5143, 0.6108], ["O", 0.5107, 0.6657, 0.2313], ["O", 0.3655, 0.2528, 0.2119], ["O", 0.8103, 0.1583, 0.4546], ["O", 0.8695, 0.92, 0.3495], ["P", 0.2593, 0.8529, 0.7702], ["P", 0.1391, 0.5459, 0.3922], ["O", 0.3052, 0.1987, 0.7303], ["Hf", 0.2327, 0.9123, 0.1742], ["P", 0.6258, 0.8395, 0.6307], ["P", 0.0619, 0.2917, 0.8355], ["O", 0.6944, 0.897, 0.7064], ["O", 0.767, 0.8774, 0.1963], ["P", 0.8515, 0.8217, 0.2755], ["O", 0.2248, 0.4594, 0.4185], ["O", 0.1709, 0.2039, 0.2722], ["P", 0.7696, 0.9784, 0.7642], ["P", 0.6437, 0.605, 0.6838], ["P", 0.8515, 0.6034, 0.8048], ["O", 0.2057, 0.8415, 0.5082], ["P", 0.2651, 0.9839, 0.9703], ["O", 0.9722, 0.006, 0.485], ["O", 0.8225, 0.0488, 0.6893], ["O", 0.3668, 0.766, 0.8077], ["O", 0.9229, 0.5461, 0.2549], ["O", 0.213, 0.2135, 0.0845], ["O", 0.9277, 0.5344, 0.7207], ["O", 0.3361, 0.4357, 0.7478], ["O", 0.137, 0.7964, 0.1151], ["O", 0.3022, 0.0589, 0.1952], ["O", 0.8657, 0.7125, 0.7344], ["O", 0.185, 0.8276, 0.3134], ["O", 0.0402, 0.2077, 0.7424], ["O", 0.0028, 0.1637, 0.3668], ["O", 0.022, 0.8113, 0.4381], ["P", 0.7756, 0.9677, 0.95], ["O", 0.5749, 0.8475, 0.1547], ["O", 0.846, 0.8596, 0.5456], ["O", 0.249, 0.9453, 0.8562], ["O", 0.3098, 0.9128, 0.6764], ["O", 0.5489, 0.8179, 0.352], ["O", 0.4179, 0.9305, 0.4669], ["O", 0.9647, 0.79, 0.2227], ["O", 0.1352, 0.0567, 0.6307], ["O", 0.3431, 0.9047, 0.0315], ["O", 0.1596, 0.0005, 0.035], ["O", 0.169, 0.557, 0.8386], ["O", 0.0224, 0.5392, 0.438], ["O", 0.1364, 0.2132, 0.9102], ["O", 0.1612, 0.7961, 0.7641], ["O", 0.3151, 0.3085, 0.9317], ["P", 0.084, 0.1719, 0.632], ["P", 0.9211, 0.896, 0.4641], ["O", 0.048, 0.678, 0.62], ["O", 0.9589, 0.3413, 0.8786], ["O", 0.5253, 0.6379, 0.7351], ["O", 0.8124, 0.7315, 0.3437], ["P", 0.331, 0.455, 0.6189], ["O", 0.1235, 0.5756, 0.2696], ["P", 0.2528, 0.2191, 0.9662], ["P", 0.6792, 0.4615, 0.4693], ["O", 0.0284, 0.6344, 0.1062], ["Hf", 0.8578, 0.5689, 0.4022], ["O", 0.6141, 0.8904, 0.5222], ["O", 0.9796, 0.1896, 0.5613], ["O", 0.3396, 0.1344, 0.5431], ["O", 0.0944, 0.0194, 0.2443], ["P", 0.0335, 0.5342, 0.1908], ["O", 0.3453, 0.3341, 0.5753], ["O", 0.3129, 0.099, 0.9459], ["P", 0.1538, 0.7869, 0.4206], ["P", 0.2795, 0.1839, 0.192], ["O", 0.068, 0.4302, 0.1436]]}, "run_times": ["r²SCAN and HSE06 on the channel's crystal in our DFT code (8 atoms): 44 s on 16 vCPUs (Intel Xeon).", "melt, quench and vibrations of the glass with PET-MAD, 6 runs (107 atoms): 2,508 to 2,619 s each on 4 vCPUs (AMD EPYC).", "r²SCAN relaxation of the glass in our DFT code, 6 runs (107 atoms): 429 to 899 s each on 16 vCPUs (AMD EPYC, Intel Xeon).", "levels of the glass in our DFT code, once with HSE06 and twice with dielectric-dependent PBE0, 6 runs (107 atoms): 278 to 500 s each on 16 vCPUs (AMD EPYC, Intel Xeon).", "melt and quench of the insulator on the channel with PET-MAD, 10 runs (242 atoms): 1,237 to 1,481 s each on 16 vCPUs (AMD EPYC).", "r²SCAN relaxation of the stack in our DFT code, 10 runs (242 atoms): 450 to 1,274 s each on 16 vCPUs (AMD EPYC, Intel Xeon)."]}